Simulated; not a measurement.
{"formula": "Pd3Au4Zn2", "space_group": "C2/m", "property": "plasma frequency and Fermi velocity", "method": {"name": "r²SCAN", "program": "The DFT code and BoltzTraP2 26.3.1", "known_error": "In our tests on 28 metals, its plasma frequencies missed the measured ones by 13% in the median and were mostly too high, most of all in the magnets Fe and FeSn, at 1.7 and 2.6 times the measured."}, "notes": ["BoltzTraP2 interpolated the bands from 427 irreducible k-points. The sums over the Fermi surface are at 300 K, without spin–orbit coupling. The plasma frequency is Drude's, unscreened. All electrons are taken to have one mean free path λ, which isn't calculated. Correlations that make electrons heavier are left out."], "values": {"plasma_frequency_eV": 5.72, "rms_fermi_velocity_1e5_m_per_s": 8.28, "resistivity_times_mean_free_path_1e-16_ohm_m2": 12.9, "lowest_plasma_frequency_eV": 4.85, "highest_plasma_frequency_eV": 6.61, "resistivity_times_mean_free_path_along_best_axis_1e-16_ohm_m2": 9.44, "resistivity_times_mean_free_path_along_worst_axis_1e-16_ohm_m2": 17.9}, "structure": {"cell": {"a": 15.963, "b": 2.85, "c": 6.613, "beta": 101.86}, "sites": [["Pd", "2a", 0, 0, 0], ["Pd", "4i", 0.1143, 0, 0.384], ["Au", "4i", 0.2737, 0, 0.2822], ["Au", "4i", 0.4479, 0, 0.3069], ["Zn", "4i", 0.3556, 0, 0.9276]], "relaxed_in": "r²SCAN", "starting_structure": "a calculated one from the Alexandria database"}, "ground_state": {"method": "r²SCAN", "program": "dft", "energy_above_hull_meV_per_atom": 97, "magnetic_order": "none"}, "notes_on_the_results": {"notes": ["The plasma frequency is 6.61 eV along b, 5.57 at 2° from the normal to the bc plane and 4.85 at 2° from c, with a root mean square of 5.72. On their own k-mesh, these sums have 0.30 states per eV and atom at the Fermi level.", "The resistivity times λ is 9.44 × 10⁻¹⁶ Ω m² along b, 14.2 at 6° from the normal to the bc plane and 17.9 at 6° from c, with a harmonic mean of 12.9."]}, "run_times": {"this_property": ["r²SCAN single point with band energies, 3 runs (9 atoms, 360 k-points): from 24 s (bands at 157 k-points) to 31 s (bands at 320 k-points) on 16 vCPUs (Intel Xeon), summing to 84 s.", "BoltzTraP2, band interpolation and Boltzmann transport, 2 runs (9 atoms): 11 s (8 bands, 427 irreducible k-points) and 12 s (7 bands, 157 irreducible k-points) on 4 vCPUs (Intel Xeon).", "Together these used 24 vCPU-minutes."]}}